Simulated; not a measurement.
{"step": "Ni(iPr-amd)2* → Ni(CH3CH(CH3)NC(CH2)NCH(CH3)CH3)(iPr-amd)* + H*", "abbreviations": {"iPr-amd": "N,N'-diisopropylacetamidinate, C8H17N2"}, "face": "NiSi(111)", "about": "Part of a network of reactions for the thermal atomic layer deposition of NiSi on itself. The slab was cut from the crystal at rev-vdW-DF2's lattice (a = 5.156, b = 3.364, c = 5.600 Å), and is 8.2 Å thick, with its lowest 57% of atoms held and Ni and Si outermost. In rev-vdW-DF2 it had the lowest surface energy, by only 1 to 3%, of 39 endings of 9 low-index faces that aren't polar, each in its smallest cell, at chemical potentials midway between those of the film's equilibria with its two neighbouring solids. In rev-vdW-DF2's tests of this slab with Cl, CO and an adatom, a finer k-mesh than the energies' moved an energy of adsorption by up to 0.01 eV (0.8%), a wider cell (where the site was the same) by 0.009 eV (0.7%), and more held layers by 0.03 eV (2.3%), where the percentages are of those energies' mean size.", "method": "Plane-wave PAW DFT in our DFT code. rev-vdW-DF2 made the structures and vibrations, from starts that learned potentials proposed, and r²SCAN+rVV10, optB88-vdW and RPBE are single points on those structures. optB88-vdW is close kin to rev-vdW-DF2, so their agreement shows little, and RPBE has no dispersion, so it binds large fragments too weakly. A star marks what is adsorbed. Each fragment is alone in its cell on a clean face, where a film that grows is crowded and rough. Energies are electronic, with no zero-point energy unless they say so. The slab is Ni56Si64, with its lowest 68 atoms held, in a cell of 1.54 nm² by 27.5 Å, with a dipole correction. Its k-mesh is 2×2 shifted for structures and 3×3 shifted for energies, which are extrapolated from a Gaussian smearing of 0.2 eV. Each energy had a search for lower electronic states. rev-vdW-DF2's also tested for a magnet, and the other methods have spin only where it found one. Wavenumbers are with the slab held still, so by the reduced mass the stretch of a bond to one of its atoms is too low, by up to about half where that atom is much the lighter. Reactants and products are each at their lowest found, and apart, from runs that aren't among those timed here. For a metal complex that any cycle doses, a whole silane, H2, O2, O3 and N2O, that is only among the forms in which it lands from the gas. Free molecules and solids were relaxed in rev-vdW-DF2 too, in cells and meshes of their own, and each method has one cutoff for them and the slab. Atoms count as bonded within 1.22 times the sum of their covalent radii plus 0.1 Å, and hollows of different stacking aren't told apart.", "search": "The learned potential PET-MAD began 18 scans and 40 guesses with the bonds half made, and refined the lowest, which it also tried at 24 other places. Another learned potential climbed from 32 copies of the lowest tops. A second search began from a low pose of Ni(iPr-amd)2* that DFT had relaxed. DFT tried 2 of the lowest paths, and a lower one may exist. Moves between sites and conformers are taken to be faster than the step. One calculator jumped between all these structures, which is the likely cause of any warning on its trajectory's energy.", "known_errors": ["Against 15 barriers of small molecules on Ru, Rh, Ir and NiAl, derived from measurements (three are those of functionals that match molecular beams, one of them RPBE), the mean absolute error was 0.41 eV (46% of the mean size) in rev-vdW-DF2, 0.50 (55%) in r²SCAN+rVV10, 0.35 (39%) in optB88-vdW and 0.16 (18%) in RPBE. On average rev-vdW-DF2 put the 7 from the gas 0.56 eV (77%) too low, the 5 splittings on the surface 0.29 eV (31%) too low and the 3 recombinations 0.28 eV (22%) too high. In rev-vdW-DF2, 29 differences between them of over 0.2 eV (0.87 on average) were 58% off, and 86% had the right sign. So rev-vdW-DF2 missed our pass mark (0.2 eV and 25%, with differences under 50% off and 85% right in sign). RPBE met it. Trends between faces are barely tested. No measured case had a halogen, a precursor or a large ligand, or was on Mo or a silicide.", "In all 26 whole reactions that were checked against tabulated enthalpies (of metal halides, carbonyls and RuO₄), all four methods put the way from the gaseous precursor to the film too far uphill, by a mean 1.6 to 1.9 eV a molecule (47% to 57% of the mean size). Their spread doesn't show this error, and how it's shared among the steps is unknown.", "A random 162 steps were searched again on PET-MAD alone, about three times as hard and from another seed. In rev-vdW-DF2 its top was over 0.1 eV lower (about 14% of a typical barrier) in 24, and that much higher in 11. Only 10 of the lower ones were converged saddles that lead to the products, and those were at most 0.5 eV lower.", "As a test of the program alone, VASP made r²SCAN+rVV10 single points on the same structures for 1099 steps of smaller fragments without spin. Its barriers differed from our DFT code's by a mean 0.004 eV (0.6% of their mean size), and by at most 0.03."], "outcome": "The top is a saddle that was converged on DFT's forces, with a negative curvature along its mode. DFT relaxations from its two sides gave the structures before and after it. Those could stop at 0.05 eV/Å, so either may be a shelf and no true minimum.", "top_above_the_reactants_eV": {"rev-vdW-DF2": 1.15, "r²SCAN+rVV10": 1.2, "optB88-vdW": 1.21, "RPBE": 1.39, "range": "0.24 eV, 19% of their mean size (0.06 eV without RPBE)"}, "top_above_the_free_molecule_eV": {"rev-vdW-DF2": -2.42, "r²SCAN+rVV10": -2.68, "optB88-vdW": -2.59, "RPBE": 1.29, "range": "3.97 eV, 177% of their mean size (0.26 eV without RPBE)", "signs": "differ, but only by RPBE's"}, "reaction_energy_eV": {"rev-vdW-DF2": -1.17, "r²SCAN+rVV10": -1.45, "optB88-vdW": -1.11, "RPBE": -0.93, "range": "0.52 eV, 45% of their mean size (0.34 eV without RPBE)", "signs": "agree"}, "rates": {"about": "By transition-state theory, at kT/h over the highest in free energy of the top and the two sides, with no tunnelling, diffusion or count of equivalent paths. Where two fragments meet, a constant is per site, and is to be multiplied by both coverages. The adsorbate's atoms vibrate harmonically on a rigid slab, with imaginary modes and those under 50 cm⁻¹ raised to that, which understates the entropy of what is loosely bound.", "°C": [200, 300, 400], "forward": {"rev-vdW-DF2_zero_point_change_to_the_top_eV": -0.14, "rev-vdW-DF2_prefactor_over_the_top_at_300_°C_per_s": "8.5e+11", "log10_rate_constant_per_s": {"rev-vdW-DF2": [1.2, 3.1, 4.5], "r²SCAN+rVV10": [0.7, 2.7, 4.1], "optB88-vdW": [0.6, 2.6, 4.0], "RPBE": [-1.4, 1.0, 2.6], "range": [2.6, 2.1, 1.9], "range_without_RPBE": [0.6, 0.5, 0.5]}}, "backward": {"rev-vdW-DF2_zero_point_change_to_the_top_eV": -0.1, "rev-vdW-DF2_prefactor_over_the_top_at_300_°C_per_s": "3.2e+13", "log10_rate_constant_per_s": {"rev-vdW-DF2": [-10.2, -6.0, -3.0], "r²SCAN+rVV10": [-13.7, -8.9, -5.5], "optB88-vdW": [-10.2, -6.0, -3.0], "RPBE": [-10.2, -6.0, -3.0], "range": [3.5, 2.9, 2.5], "range_without_RPBE": [3.5, 2.9, 2.5]}}, "from_the_gas": {"about": "Of an ideal gas that is trapped at every collision, and then either leaves or takes this step, on 15 sites a nm².", "collisions_per_site_and_s_at_10_Pa": [4400.0, 4000.0, 3700.0], "log10_chance_per_collision": {"rev-vdW-DF2": [0.0, 0.0, 0.0], "r²SCAN+rVV10": [0.0, 0.0, 0.0], "optB88-vdW": [0.0, 0.0, 0.0], "RPBE": [-22.5, -20.3, -18.7], "range": [22.5, 20.3, 18.7], "range_without_RPBE": [0.0, 0.0, 0.0]}}}, "in_rev-vdW-DF2": {"apart": {"Ni(iPr-amd)2*": "Ni to 2 Ni and 3 Si; N to 1 Si (×2)", "Ni(CH3CH(CH3)NC(CH2)NCH(CH3)CH3)(iPr-amd)*": "Ni to 3 Si; C to 1 Si; N to 1 Si (×2)", "H*": "H to 1 Si"}, "along_the_path": {"before": {"eV_against_the_top_on_the_structures_mesh": -1.14, "parting_C29–H32_Å": 1.1, "bonded": "Ni to 2 Ni and 3 Si; N to 1 Si (×2); N to 1 Ni"}, "top": {"eV_against_the_top_on_the_structures_mesh": 0.0, "parting_C29–H32_Å": 1.77, "bonded": "Ni to 2 Ni and 3 Si; N to 1 Si (×2); H to 1 Si; N to 1 Ni"}, "after": {"eV_against_the_top_on_the_structures_mesh": -0.41, "parting_C29–H32_Å": 2.9, "bonded": "Ni to 2 Ni and 3 Si; N to 1 Si (×2); H to 1 Si; N to 1 Ni"}}, "at_the_top": {"bonds_to_the_slab_Å": {"Ni1–Si(s)": [2.21, 2.25, 2.36], "Ni1–Ni(s)": [2.68, 2.75], "N7–Si(s)": [1.81], "H32–Si(s)": [1.61], "N34–Ni(s)": [2.16], "N45–Si(s)": [1.85]}, "own_bonds_Å": {"C2–C6": 1.51, "C6–N7": 1.39, "N7–C8": 1.49, "C8–C10": 1.53, "C8–C14": 1.53, "Ni1–N18": 2.07, "C6–N18": 1.31, "N18–C19": 1.5, "C19–C21": 1.53, "C19–C25": 1.54, "C29–C33": 1.41, "C33–N34": 1.35, "N34–C35": 1.49, "C35–C37": 1.52, "C35–C41": 1.54, "Ni1–N45": 2.17, "C33–N45": 1.43, "N45–C46": 1.5, "C46–C48": 1.53, "C46–C52": 1.54}, "bader_charge_e": -2.09, "bader_charges_e": {"Ni1": -0.01, "C2": 0.01, "C6": 0.98, "N7": -1.38, "C8": 0.34, "C10": 0.01, "C14": 0.01, "N18": -1.09, "C19": 0.31, "C21": 0.01, "C25": 0.02, "C29": -0.09, "C33": 0.78, "N34": -1.02, "C35": 0.33, "C37": 0.01, "C41": 0.02, "N45": -1.33, "C46": 0.32, "C48": 0.02, "C52": 0.01}, "work_function_eV": {"clean": 4.92, "with_it": 3.76}, "d_band_centre_of_the_bonded_atoms_when_clean_eV": -2.11, "largest_move_of_a_slab_atom_Å": 0.41, "wavenumbers_cm-1": "784i 49 57 65 74 89 91 103 111 117 124 134 144 148 153 159 165 168 176 182 189 193 206 211 215 224 233 239 258 263 265 280 286 289 292 306 307 340 364 390 393 413 417 418 433 453 465 480 494 550 566 572 603 654 678 679 759 791 798 819 830 851 868 881 890 899 899 902 905 912 924 928 930 939 959 974 1001 1014 1023 1084 1089 1094 1097 1100 1103 1123 1128 1139 1148 1148 1157 1228 1240 1262 1270 1278 1295 1302 1320 1332 1340 1344 1344 1347 1350 1355 1360 1360 1366 1369 1372 1405 1410 1413 1418 1420 1425 1425 1429 1433 1436 1438 1440 1447 1449 1451 1452 1454 1461 1463 1491 1530 2808 2882 2924 2930 2932 2938 2939 2941 2949 2950 2953 2956 2963 2992 2993 2997 2999 3000 3010 3013 3014 3015 3018 3021 3022 3025 3027 3028 3047 3047 3063 3081 3177", "structure_Å": "Ni1 0.00 0.00 1.11; C2 3.05 2.20 3.05; H3 2.64 3.22 3.05; H4 3.94 2.18 2.41; H5 3.37 1.97 4.08; C6 2.06 1.20 2.52; N7 2.59 0.06 1.93; C8 3.41 -0.84 2.79; H9 3.49 -1.77 2.19; C10 4.84 -0.39 3.10; H11 5.41 -1.26 3.46; H12 5.35 -0.02 2.20; H13 4.88 0.38 3.88; C14 2.64 -1.15 4.07; H15 1.62 -1.48 3.83; H16 3.15 -1.94 4.64; H17 2.58 -0.26 4.72; N18 0.76 1.35 2.49; C19 0.19 2.57 3.15; H20 0.66 3.45 2.67; C21 -1.32 2.72 2.97; H22 -1.66 2.50 1.95; H23 -1.87 2.08 3.68; H24 -1.60 3.76 3.19; C25 0.47 2.58 4.66; H26 0.05 1.68 5.12; H27 1.53 2.64 4.92; H28 -0.03 3.45 5.11; C29 -2.09 -3.47 2.89; H30 -1.86 -4.52 3.06; H31 -2.92 -3.07 3.46; H32 -3.31 -3.48 1.60; C33 -1.10 -2.63 2.36; N34 0.19 -2.95 2.09; C35 0.67 -4.19 2.76; H36 0.10 -5.06 2.37; C37 2.15 -4.44 2.48; H38 2.36 -4.49 1.40; H39 2.45 -5.40 2.93; H40 2.77 -3.64 2.91; C41 0.51 -4.16 4.29; H42 1.18 -3.41 4.74; H43 -0.51 -3.94 4.62; H44 0.79 -5.15 4.70; N45 -1.52 -1.35 1.87; C46 -2.48 -0.55 2.70; H47 -2.42 0.45 2.23; C48 -1.95 -0.45 4.13; H49 -2.02 -1.42 4.65; H50 -0.90 -0.13 4.14; H51 -2.55 0.27 4.70; C52 -3.97 -0.92 2.69; H53 -4.23 -1.70 3.42; H54 -4.31 -1.25 1.69; H55 -4.55 -0.02 2.94; Ni(s) 0.45 -0.10 -1.53; Si(s) -0.65 1.54 -0.34; Si(s) -1.39 -1.41 0.03; Ni(s) 0.78 -2.43 0.09; Si(s) 2.15 -0.34 0.22; Si(s) -3.70 -3.56 0.05"}}, "notes": ["Whatever has over nine atoms other than H is in a wider cell than the rest. Each energy is taken against its own cell's clean slab."], "run_times": ["a search for a fragment's poses with the learned potential PET-MAD (175 atoms): 8,866 s on 16 vCPUs (Intel Xeon).", "a search for a step's saddles with the learned potential PET-MAD, 2 runs (175 atoms): 1,827 to 2,209 s each on 16 vCPUs (AMD EPYC).", "rev-vdW-DF2 search for a saddle and its ends in our DFT code, with the learned potential PET-MAD choosing the steps, 3 runs (175 atoms): 1,232 to 2,254 s each on 16 vCPUs (AMD EPYC, Intel Xeon).", "rev-vdW-DF2 relaxation of a slab in our DFT code (120 atoms): 55 s on 16 vCPUs (AMD EPYC).", "rev-vdW-DF2 single point on a slab in our DFT code, with a search for lower electronic states, 3 runs (120 to 175 atoms): 36 to 1,490 s each on 16 vCPUs (AMD EPYC, Intel Xeon).", "r²SCAN+rVV10 single point on a slab in our DFT code, with a search for lower electronic states, 2 runs (120 to 175 atoms): 214 to 1,500 s each on 16 vCPUs (AMD EPYC, Intel Xeon).", "optB88-vdW single point on a slab in our DFT code, with a search for lower electronic states, 2 runs (120 to 175 atoms): 69 to 303 s each on 16 vCPUs (AMD EPYC, Intel Xeon).", "RPBE single point on a slab in our DFT code, with a search for lower electronic states, 2 runs (120 to 175 atoms): 54 to 72 s each on 16 vCPUs (AMD EPYC).", "searches for saddles and their ends with a learned potential, and not DFT (175 atoms): 47 s on one shared H100.", "rev-vdW-DF2 force constants of an adsorbate by finite differences in our DFT code, 10 runs (175 atoms): 908 to 4,946 s each on 16 vCPUs (AMD EPYC, Intel Xeon)."]}